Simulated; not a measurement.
{"formula": "CaPbMnCl6", "space_group": "P-31c", "property": "band gap", "method": {"name": "HSE06, without phonons or spin–orbit coupling, but for the values that name the coupling", "program": "dft", "known_error": "In our tests on 44 magnetic insulators of 3d metals, HSE06 missed the measured gap, mostly an edge of absorption, by 0.7 eV on average, and was usually too wide."}, "notes": ["HSE06's band edges were sought on its k-mesh, at points where the ground state's bands lie at or near their edges, and where its own levels pointed to a narrower gap. So a place that symmetry doesn't fix is usually taken from those bands, and is only rough.", "Excitations within a partly filled d shell can absorb light far below this gap.", "That is with the moments along c, and is only an estimate, since a magnet's band edges may be other states in the two methods.", "Coordinates of k are in the reciprocal axes of the conventional cell.", "The remaining notes are on the crystal's structure and ground state.", "r²SCAN+U+rVV10 can choose the wrong magnetic order, or give one to a crystal that really has none."], "structure": {"cell": {"a": 6.768, "c": 12.244}, "sites": [["Ca", "2c", "1/3", "2/3", 0.25], ["Pb", "2b", 0, 0, 0], ["Mn", "2d", "2/3", "1/3", 0.25], ["Cl", "12i", 0.0201, 0.3663, 0.6305]], "relaxed_in": "r²SCAN+U+rVV10 (U = 1.7 eV on Mn)", "starting_structure": "a calculated one from the Alexandria database"}, "values": {"band_gap_eV": 4.71, "gap_type": "direct", "valence_top_at": "near k = (0.33, 0.33, 0.41)", "conduction_bottom_at": "near k = (0.33, 0.33, 0.41)", "least_direct_gap_eV": 4.71, "band_gap_with_spin_orbit_eV": 3.82, "sizes_of_the_largest_moments_within_atomic_spheres_μB": {"Mn": 4.5}}, "ground_state": {"method": "r²SCAN+U+rVV10", "program": "dft", "energy_above_hull_meV_per_atom": 30, "band_gap_eV": 4.05, "band_gap_with_spin_orbit_eV": 3.16, "magnetic_order": "antiferromagnetic"}, "notes_on_the_results": {"notes": ["The gap with spin–orbit coupling is HSE06's, less the 0.89 eV that the coupling takes from the gap in r²SCAN+U+rVV10 on this structure."]}, "run_times": {"this_property": ["HSE06 single point with band energies (18 atoms, 12 k-points, bands at 4 k-points, spin-polarised): 2.6 min on 16 vCPUs (Intel Xeon)."]}}